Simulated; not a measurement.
{"material": "amorphous SiO₂/largely crystalline HfO₂ with an oxide layer of 75% Sc and 25% Mo", "family": "dipole layers between amorphous silica and largely crystalline hafnia", "design": {"dopant": "Sc", "codopant": "Mo", "share": 25}, "added_cations_1e14_per_cm2": {"Mo": 1.81, "Sc": 5.44}, "method": "Learned potentials made this structure. NEP89 quenched the two films, and PET-MAD relaxed them, and then, with every mass set to 25 u, melted the middle of the stack at 5000 K, held it at 3200 K for 4.5 ps, cooled it to 1400 K in 9 ps and then to 100 K, and relaxed it. r²SCAN at 500 eV (PAW, Γ point, dipole correction) then relaxed it for up to 12 steps, towards 0.12 eV/Å. Atoms tagged 0 stayed where the potentials put them, and those tagged 2 moved as one body. The undoped stacks' and crystalline oxides' values were calculated beforehand in the DFT code, with the same PAW files. A threshold shift is the vacuum step of a blank, which is the same stack with a layer of HfO₂, less this stack's.", "check_against_measurements": "This method missed its check: for six elements, differences between mean shifts were 0.32 V off, where 0.25 was allowed and predicting no change gives 0.44. That supports a large change's direction, and not its size. The other quantities are unchecked. No measured shift was compared for Mo. Measured with Sc alone, in other stacks: −0.05 V for a whole film of its oxide, with fixed charge taken out (Adachi et al., ECS Transactions 11(4), 157, 2007).", "limits": "There is no silicon channel, gate metal or fixed charge, and the layer was put at the interface by hand. The potentials have no explicit long-range electrostatics. PET-MAD's energies favour large dipoles more than r²SCAN's do, so it probably exaggerates differences between layers. The slab's free faces can set its gap. The melt's height is fixed by an assumed volume for each oxide, which the added thickness mostly repeats.", "note": "This is one small glass. Its step scatters from glass to glass by 0.6 to 1.2 V, depending on the layer, so only the mean of many is a prediction. A state's shares are as the DFT code divides it among the atoms, and another division would give other shares.", "zero_of_the_shifts": "The blank only adds HfO₂ to HfO₂, which should shift nothing, yet its vacuum step lies 0.26 ± 0.05 V from that of the stack with no layer, for an unknown cause. So the zero of these shifts is unsure by about that much, and those from the blank were mostly more negative than the measured ones. This layer's mean shift is negative from the blank and positive from the stack with no layer, so the calculation doesn't show which way it moves a threshold.", "threshold_shift_of_all_cells_V": {"mean": -0.052, "standard_error": 0.078, "cells": 125, "mean_from_the_stack_with_no_layer": 0.204}, "r2SCAN": {"vacuum_step_hafnia_less_silica_eV": -1.734, "slab_gap_eV": 2.279, "highest_filled_state_shares": {"O": 0.94, "Si": 0.02, "Hf": 0.01, "Sc": 0.03, "Mo": 0.0}, "lowest_empty_state_shares": {"O": 0.35, "Si": 0.01, "Hf": 0.02, "Sc": 0.03, "Mo": 0.58}, "threshold_shift_V": -0.269, "largest_force_left_eV_per_angstrom": 0.078, "dopants": {"Mo": {"effective_coordination_number": 4.25, "oxygen_bond_angstrom": 1.799, "share_of_its_oxygens_on_Si": 0.11, "share_of_its_oxygens_on_Hf": 0.44}, "Sc": {"effective_coordination_number": 4.8, "oxygen_bond_angstrom": 2.082, "share_of_its_oxygens_on_Si": 0.48, "share_of_its_oxygens_on_Hf": 0.52}}, "Si_O_Si_bridges": 42, "oxygens_on_one_Si": 13, "O_O_bonds": 0}, "structure_from_the_learned_potentials": {"cell_angstrom": [10.5, 10.5, 30.0], "elements": "O O Si O Si Si Si O O O O Si O O O O O O O Si O Si O Si O Si Si O O Si O Si O O O O O Si O O Si O Si Si O O Si O O O O Si Si O O O Si O Si O O O O O O O O Si O Si Si O Hf O O Hf O Hf O O Hf O Hf O O O O O Hf Hf O O Hf O O O O Hf O O Hf O O O O O O O Hf Hf O O O O Hf O Hf O Hf Hf O O Hf Hf Hf O O Hf O O Hf O Hf O O O O Hf O Hf O O O O O O O O O O O O O O Sc O O Sc O Sc O Sc Sc Mo Mo O Sc", "tags": "01110001101101101001010101101101101111000100010111111011000110001001110122111111122221211221121121211211112212212122222112221121222221112211212111111111111111111111111", "positions_angstrom": [[1.367, 3.552, 9.348], [1.702, 2.894, 11.83], [6.956, 4.729, 9.844], [3.63, 1.486, 15.428], [2.68, 0.043, 7.553], [1.785, 3.06, 7.852], [7.221, 2.867, 6.237], [4.174, 9.189, 13.495], [8.806, 9.072, 11.204], [1.906, 1.447, 7.785], [6.615, 10.304, 11.94], [3.784, 7.942, 12.567], [5.672, 4.278, 8.94], [0.393, 6.274, 14.173], [4.761, 6.686, 12.474], [3.459, 10.0, 8.899], [4.512, 4.103, 12.995], [0.466, 3.497, 6.927], [2.461, 7.602, 8.879], [4.708, 5.185, 11.836], [6.526, 1.433, 5.836], [0.979, 6.572, 12.645], [8.234, 2.994, 7.589], [7.772, 10.231, 10.791], [9.153, 5.465, 6.859], [5.453, 6.187, 16.224], [6.619, 0.422, 16.282], [6.089, 9.77, 7.07], [8.581, 1.141, 10.85], [3.666, 0.126, 14.306], [8.081, 5.749, 9.178], [10.408, 9.105, 11.123], [3.448, 4.797, 10.771], [5.876, 3.805, 6.45], [2.403, 0.707, 13.43], [0.258, 7.71, 11.823], [6.144, 5.321, 11.099], [1.933, 4.165, 10.798], [10.291, 7.312, 8.172], [7.688, 7.738, 7.647], [4.943, 3.433, 7.76], [0.063, 1.602, 13.694], [8.811, 6.591, 7.98], [9.366, 3.856, 6.707], [3.839, 0.305, 6.405], [3.602, 8.46, 11.036], [5.399, 0.698, 6.802], [1.055, 5.343, 11.57], [9.577, 3.371, 12.245], [9.581, 7.83, 15.959], [2.432, 7.135, 13.157], [0.485, 3.019, 12.993], [8.297, 2.545, 11.636], [5.242, 8.067, 8.86], [7.736, 3.473, 10.459], [1.355, 3.849, 14.081], [3.756, 8.474, 9.431], [8.5, 3.417, 5.317], [6.584, 8.789, 8.237], [4.814, 1.107, 13.423], [8.76, 4.851, 15.1], [1.533, 9.385, 7.256], [3.312, 3.668, 7.55], [7.314, 9.8, 9.286], [7.954, 10.289, 17.036], [0.505, 9.265, 9.649], [5.182, 1.82, 7.992], [0.85, 0.244, 13.318], [6.837, 0.159, 14.67], [6.395, 0.809, 13.222], [1.046, 8.33, 8.435], [0.557, 10.406, 11.787], [8.47, 9.599, 23.148], [4.972, 0.534, 24.676], [3.713, 8.908, 18.677], [4.044, 8.378, 16.714], [1.417, 8.906, 20.902], [4.728, 5.492, 19.485], [8.471, 9.339, 21.026], [4.881, 6.875, 20.921], [10.334, 2.503, 20.633], [10.217, 5.467, 22.867], [1.466, 4.348, 23.152], [3.22, 0.211, 22.864], [3.218, 5.458, 22.858], [2.15, 7.481, 16.525], [10.22, 0.216, 22.856], [7.255, 2.158, 12.851], [1.427, 4.898, 18.981], [6.72, 6.934, 24.249], [1.468, 0.533, 24.677], [10.137, 3.749, 18.991], [5.033, 0.036, 19.204], [1.465, 2.975, 24.626], [1.603, 2.899, 17.485], [0.034, 6.276, 19.532], [4.965, 2.976, 24.63], [8.561, 5.282, 19.472], [3.218, 2.932, 22.67], [8.7, 5.961, 17.425], [6.778, 2.633, 20.524], [8.467, 5.786, 24.683], [9.328, 2.626, 16.474], [1.473, 4.094, 20.865], [2.757, 6.366, 19.646], [1.56, 1.544, 20.677], [10.218, 8.189, 22.67], [6.719, 8.188, 22.666], [6.705, 7.794, 20.63], [10.22, 6.937, 24.255], [4.969, 5.785, 24.672], [3.388, 3.963, 18.894], [10.22, 2.94, 22.669], [10.079, 1.112, 18.883], [3.22, 6.931, 24.245], [3.219, 8.184, 22.661], [10.22, 1.683, 24.25], [6.721, 0.215, 22.859], [6.72, 1.681, 24.254], [3.282, 2.521, 20.471], [9.489, 8.792, 18.727], [8.47, 0.533, 24.676], [1.469, 9.598, 23.148], [3.219, 1.681, 24.254], [10.105, 8.011, 20.497], [5.085, 4.048, 20.922], [8.468, 8.228, 24.622], [3.242, 8.122, 20.519], [4.968, 8.226, 24.62], [8.471, 2.975, 24.624], [4.968, 4.343, 23.151], [6.72, 5.462, 22.86], [8.469, 4.35, 23.154], [3.658, 1.388, 18.67], [6.782, 9.013, 19.028], [8.443, 4.043, 21.064], [1.471, 8.227, 24.621], [4.97, 9.597, 23.148], [4.554, 6.287, 17.612], [8.35, 10.483, 19.31], [1.471, 5.786, 24.678], [0.659, 0.45, 16.517], [6.714, 2.936, 22.673], [0.742, 5.282, 16.733], [5.002, 1.497, 20.804], [3.007, 9.652, 15.56], [7.2, 3.745, 18.782], [6.308, 7.585, 16.394], [4.927, 9.377, 20.957], [0.496, 9.452, 14.166], [5.324, 10.134, 16.956], [4.28, 6.758, 15.234], [8.52, 1.495, 20.778], [6.309, 2.013, 16.494], [2.431, 5.802, 15.258], [8.482, 6.792, 20.886], [6.688, 6.218, 19.294], [7.462, 3.586, 16.757], [6.724, 1.136, 19.05], [7.996, 8.194, 17.303], [6.186, 4.819, 16.024], [3.293, 2.944, 13.959], [3.758, 2.615, 16.995], [9.808, 5.972, 15.869], [0.155, 1.892, 17.334], [3.394, 4.124, 15.701], [0.976, 8.99, 15.932]]}, "structure_after_r2SCAN": {"cell_angstrom": [10.5, 10.5, 30.0], "elements": "O O Si O Si Si Si O O O O Si O O O O O O O Si O Si O Si O Si Si O O Si O Si O O O O O Si O O Si O Si Si O O Si O O O O Si Si O O O Si O Si O O O O O O O O Si O Si Si O Hf O O Hf O Hf O O Hf O Hf O O O O O Hf Hf O O Hf O O O O Hf O O Hf O O O O O O O Hf Hf O O O O Hf O Hf O Hf Hf O O Hf Hf Hf O O Hf O O Hf O Hf O O O O Hf O Hf O O O O O O O O O O O O O O Sc O O Sc O Sc O Sc Sc Mo Mo O Sc", "tags": "01110001101101101001010101101101101111000100010111111011000110001001110122111111122221211221121121211211112212212122222112221121222221112211212111111111111111111111111", "positions_angstrom": [[1.367, 3.552, 9.348], [1.813, 2.776, 11.786], [7.024, 4.637, 9.817], [3.727, 1.24, 15.37], [2.68, 0.043, 7.553], [1.785, 3.06, 7.852], [7.221, 2.867, 6.237], [4.41, 9.039, 13.487], [8.817, 8.952, 11.169], [1.906, 1.447, 7.785], [6.655, 10.241, 11.874], [3.904, 7.88, 12.493], [5.672, 4.278, 8.94], [0.562, 6.126, 14.08], [4.854, 6.634, 12.247], [3.459, 10.0, 8.899], [4.488, 4.11, 13.024], [0.466, 3.497, 6.927], [2.461, 7.602, 8.879], [4.777, 5.077, 11.787], [6.526, 1.433, 5.836], [1.107, 6.514, 12.576], [8.234, 2.994, 7.589], [7.832, 10.158, 10.767], [9.153, 5.465, 6.859], [5.645, 5.892, 16.01], [6.806, 0.203, 16.154], [6.089, 9.77, 7.07], [8.676, 1.042, 10.826], [3.778, -0.068, 14.26], [8.081, 5.749, 9.178], [10.419, 9.024, 11.116], [3.55, 4.656, 10.708], [5.876, 3.805, 6.45], [2.515, 0.441, 13.345], [0.329, 7.617, 11.76], [6.268, 5.066, 11.169], [2.022, 4.072, 10.78], [10.291, 7.312, 8.172], [7.688, 7.738, 7.647], [4.943, 3.433, 7.76], [0.25, 1.495, 13.743], [8.811, 6.591, 7.98], [9.366, 3.856, 6.707], [3.839, 0.305, 6.405], [3.626, 8.515, 11.031], [5.399, 0.698, 6.802], [1.185, 5.262, 11.542], [9.708, 3.215, 12.216], [9.753, 7.525, 15.859], [2.55, 7.103, 13.07], [0.618, 2.886, 12.969], [8.401, 2.469, 11.564], [5.242, 8.067, 8.86], [7.901, 3.393, 10.348], [1.517, 3.717, 14.04], [3.756, 8.474, 9.431], [8.5, 3.417, 5.317], [6.584, 8.789, 8.237], [4.898, 1.016, 13.365], [9.012, 4.54, 14.909], [1.533, 9.385, 7.256], [3.312, 3.668, 7.55], [7.314, 9.8, 9.286], [8.147, 10.026, 16.859], [0.505, 9.265, 9.649], [5.182, 1.82, 7.992], [0.93, 0.084, 13.339], [7.004, 0.057, 14.531], [6.48, 0.749, 13.141], [1.046, 8.33, 8.435], [0.515, 10.318, 11.827], [8.733, 9.23, 22.959], [5.235, 0.165, 24.487], [3.974, 8.562, 18.506], [4.233, 8.097, 16.52], [1.676, 8.534, 20.714], [5.009, 5.147, 19.297], [8.731, 9.0, 20.83], [5.141, 6.526, 20.733], [10.582, 2.16, 20.456], [10.48, 5.098, 22.678], [1.728, 3.979, 22.963], [3.483, -0.158, 22.675], [3.481, 5.089, 22.669], [2.352, 7.198, 16.395], [10.483, -0.153, 22.667], [7.311, 2.113, 12.753], [1.688, 4.558, 18.779], [6.983, 6.565, 24.06], [1.731, 0.164, 24.488], [10.365, 3.401, 18.798], [5.261, -0.298, 19.04], [1.728, 2.606, 24.438], [1.848, 2.64, 17.397], [0.284, 5.93, 19.329], [5.228, 2.607, 24.442], [8.805, 4.952, 19.296], [3.48, 2.563, 22.481], [8.86, 5.593, 17.248], [7.013, 2.293, 20.343], [8.73, 5.418, 24.494], [9.492, 2.338, 16.37], [1.723, 3.73, 20.663], [3.019, 6.001, 19.463], [1.799, 1.186, 20.545], [10.481, 7.821, 22.481], [6.982, 7.819, 22.477], [6.954, 7.464, 20.439], [10.482, 6.568, 24.066], [5.232, 5.416, 24.483], [3.681, 3.614, 18.736], [10.483, 2.571, 22.48], [10.343, 0.788, 18.728], [3.483, 6.562, 24.056], [3.482, 7.815, 22.472], [10.483, 1.314, 24.061], [6.984, -0.154, 22.67], [6.983, 1.312, 24.065], [3.513, 2.168, 20.306], [9.753, 8.49, 18.519], [8.733, 0.164, 24.487], [1.732, 9.229, 22.959], [3.482, 1.312, 24.066], [10.359, 7.676, 20.28], [5.35, 3.71, 20.756], [8.731, 7.859, 24.433], [3.5, 7.752, 20.328], [5.231, 7.857, 24.431], [8.734, 2.606, 24.435], [5.231, 3.974, 22.962], [6.983, 5.094, 22.671], [8.732, 3.981, 22.965], [3.865, 1.035, 18.534], [7.033, 8.689, 18.837], [8.704, 3.697, 20.876], [1.734, 7.858, 24.432], [5.233, 9.228, 22.959], [4.793, 5.93, 17.422], [8.603, 10.171, 19.128], [1.734, 5.417, 24.489], [0.883, 0.231, 16.394], [6.977, 2.567, 22.484], [0.939, 5.002, 16.601], [5.239, 1.147, 20.645], [3.125, 9.404, 15.48], [7.395, 3.439, 18.615], [6.485, 7.302, 16.198], [5.191, 9.02, 20.778], [0.552, 9.288, 14.171], [5.529, 9.859, 16.781], [4.452, 6.478, 15.053], [8.763, 1.158, 20.601], [6.453, 1.781, 16.428], [2.61, 5.507, 15.132], [8.741, 6.464, 20.688], [6.945, 5.908, 19.108], [7.671, 3.357, 16.571], [6.955, 0.799, 18.891], [8.151, 7.917, 17.12], [6.41, 4.551, 15.749], [3.439, 2.741, 13.91], [4.027, 2.344, 16.924], [10.006, 5.677, 15.727], [0.366, 1.663, 17.212], [3.577, 3.857, 15.656], [1.121, 8.723, 15.894]]}, "run_times": ["melt and quench of 2 cells with the learned potential PET-MAD, 64 runs (167 atoms): 2,486 to 5,265 s each on 4 vCPUs (AMD EPYC, Intel Xeon).", "r²SCAN relaxation, 127 runs (167 atoms): 100 to 968 s each on 16 vCPUs (AMD EPYC, Intel Xeon).", "HSE06 single point, 4 runs (167 atoms): 435 to 449 s each on 16 vCPUs (AMD EPYC)."]}